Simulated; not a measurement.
{"formula": "CaHfIr2Al", "space_group": "I-4m2", "property": "Mössbauer parameters", "of": {"nucleus": "193Ir"}, "method": {"name": "r²SCAN", "program": "dft", "known_error": "These runs use's own PAW data, which differ from the ground state's."}, "notes": ["Spin–orbit coupling is left out, which can move the gradients at and beside Hf and Ir. In our tests it moved some heavy elements' by next to nothing, and Bi's in Bi₂Se₃ by over half."], "structure": {"cell": {"a": 4.192, "c": 11.362}, "sites": [["Ca", "2a", 0, 0, 0], ["Hf", "2c", 0, 0.5, 0.25], ["Ir", "4e", 0, 0, 0.3872], ["Al", "2d", 0, 0.5, 0.75]], "relaxed_in": "r²SCAN", "starting_structure": "a calculated one from the Alexandria database"}, "values": {"sites": {"Ir": {"isomer_shift_mm_per_s": 2.19, "quadrupole_splitting_mm_per_s": -3.47, "Vzz_1e21_V_per_m2": -21.3, "asymmetry": 0.58, "Vzz_axis": "along c (towards a neighbouring Ir)"}}}, "ground_state": {"method": "r²SCAN", "program": "dft", "energy_above_hull_meV_per_atom": 31, "magnetic_order": "none"}, "notes_on_the_results": {"notes": ["The parameters are for atoms at rest. Velocities are for the γ ray of 73 keV. The splitting has the sign of eQVzz, for the ground level's tabulated quadrupole moment Q of +751 mb (Stone, IAEA, INDC(NDS)-0833, 2021).", "By Löwdin's projections in the DFT code, Ir's d orbitals hold 8.14 electrons, and dxy + dx²−y² − (dxz + dyz)/2 − dz² is +0.17, with z along the axis of Vzz. These counts move charge from anions to cations, so they compare only between sites with like neighbours, and to about 0.03 electron. A positive imbalance makes Vzz more positive, but uneven p orbitals, which aren't counted, often outweigh it.", "The isomer shift is against Ir metal, from the density at the nucleus by a straight line that is fitted to the measured shifts of 7 sites. So few sites make the known error itself unsure, and five of them are complex ions, which we calculated in salts of our own choice."]}, "run_times": {"this_property": ["r²SCAN single point with electric field gradients (5 atoms, 4,000 k-points): 63 s on 4 vCPUs (Intel Xeon).", "r²SCAN single point with electric field gradients on a coarser k-mesh as a check (5 atoms, 1,944 k-points): 26 s on 4 vCPUs (Intel Xeon).", "r²SCAN single point (5 atoms, 864 k-points): 21 s on 4 vCPUs (AMD EPYC).", "Together these used 7.3 vCPU-minutes."]}}